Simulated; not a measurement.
{"formula": "Ba3V4O13", "space_group": "C2/c", "property": "orbital make-up of the electronic states", "method": {"name": "r²SCAN, with Löwdin's projections of the states", "program": "our DFT code", "known_error": "In our tests on 61 crystals, our DFT code and VASP agreed within 0.05 eV on a centre and 1 point on a share nine times in ten, but another choice of orbitals often changes a share by 10 to 60% of itself, and typically moves a centre by 0.1 eV, or by 0.3 for an early metal's d and 0.7 for a metal's p."}, "notes": ["Our DFT code projects the states on free atoms' orbitals, made orthogonal by Löwdin's method, and our own script averages over energy, so counts and shares are approximate.", "A shell's centre is the mean energy of the middle 80% of its filled states, over all its element's atoms, and its marks are the means around their 10% and 90% points. Its count includes its share of the bonds, so a formally empty shell has one too.", "What a shell has below the lowest energy that is counted, as in the 2s bands of N, O and F, is left out, so its count can be short.", "Energies are from the valence-band top, and states are counted down to −12 eV, or −17 for Ba 5p. A shell may have gaps between its marks, so its centre is a mean and needn't be a level. Weight in a distant band can pull a mark far out, and the centre too.", "The shares of the highest filled and the lowest empty state are means over any states that are degenerate with them. Those within 0.3 eV can differ, since a flatter band nearby can outweigh that state.", "The rest of the states lies in shells that aren't named, such as most elements' outer s, or in no orbital, as between the atoms. Most metals' empty p shells aren't projected on, so their neighbours' counts and shares take in part of that weight.", "The empty d shell of Ba is projected on for the shares, and not for the counts.", "The d shell of Ba is wide enough to take in part of the neighbours' states, so its weight in the filled states can be too high.", "These states are calculated without spin–orbit coupling, which would split Ba 5p.", "The remaining notes are on the crystal's structure and ground state.", "In our tests on thirteen oxides of pentavalent V, the gap in r²SCAN was from 13% narrower than the measured one to 30% wider, and more often wider."], "values": {"filled_shells": {"Ba 5p": {"electrons_per_atom": 5.9, "centre_eV": -9.89, "lower_mark_eV": -10.0, "upper_mark_eV": -9.1}, "V 3d": {"electrons_per_atom": 3.0, "centre_eV": -2.88, "lower_mark_eV": -4.0, "upper_mark_eV": -1.8}, "O 2p": {"electrons_per_atom": 4.9, "centre_eV": -1.84, "lower_mark_eV": -3.6, "upper_mark_eV": -0.4}}, "shares_within_0.3_eV_of_the_valence_band_top_percent": {"O 2p": 96, "Ba 5d": 1, "V 3d": 1, "the rest": 2}, "shares_within_0.3_eV_of_the_conduction_band_bottom_percent": {"V 3d": 73, "O 2p": 22, "Ba 5d": 2, "the rest": 3}, "shares_of_the_highest_filled_state_percent": {"O 2p": 97, "the rest": 2}, "shares_of_the_lowest_empty_state_percent": {"V 3d": 75, "O 2p": 19, "Ba 5d": 1, "the rest": 4}}, "structure": {"cell": {"a": 15.964, "b": 8.874, "c": 10.247, "beta": 111.58}, "sites": [["Ba", "4e", 0, 0.0998, 0.25], ["Ba", "8f", 0.2029, 0.1713, 0.6899], ["V", "8f", 0.0904, 0.1931, -0.0018], ["V", "8f", 0.1108, 0.4767, 0.3647], ["O", "4e", 0, 0.4227, 0.25], ["O", "8f", 0.0198, 0.1584, 0.5459], ["O", "8f", 0.1105, 0.3937, -0.0062], ["O", "8f", 0.1298, 0.0963, 0.8914], ["O", "8f", 0.1438, 0.138, 0.1659], ["O", "8f", 0.1619, 0.3184, 0.4356], ["O", "8f", 0.1669, 0.4516, 0.7729]], "relaxed_in": "r²SCAN", "starting_structure": "a measured one from the Crystallography Open Database"}, "ground_state": {"method": "r²SCAN", "program": "our DFT code", "energy_above_hull_meV_per_atom": 2, "magnetic_order": "none"}, "notes_on_the_results": {"notes": ["The highest energy at which Ba 5p holds most of the states is −9.68 eV, and the next band begins 5.30 eV above that."]}, "run_times": {"this_property": ["Our DFT code, r²SCAN single point with density of states, 2 runs (40 atoms, 48 k-points, 384-point k-mesh for the density of states): 2.7 to 3.0 min each on 16 vCPUs (AMD EPYC).", "Of these, the runs added for the analysis of the shells used 43 vCPU-minutes.", "Of these, the runs added for the analysis of the band edges used 48 vCPU-minutes."]}}